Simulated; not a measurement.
{"formula": "Ni4CuSn", "space_group": "C2/m", "property": "relaxed structure and formation energy", "method": {"name": "r²SCAN", "program": "dft", "known_error": "On alloys and other crystals with few anions or none in our tests, it missed measured formation enthalpies by 0.05 eV per atom and volumes by 1.5% on average. Its competing phases and elements may have used any of our builds. Put on one zero, their energies agreed within 0.13 meV per atom in nine of ten, but about one magnetic run in fifty ended in another state."}, "notes": ["A learned potential took the relaxation's first steps, and DFT finished it. No distortion of lower symmetry was looked for, except any that an order of spins or orbitals brings, so the crystal may be unstable against one.", "The values with spin–orbit coupling rest on a further run, with no atom moved. All the others leave it out.", "The hull is built from a list of measured and predicted phases of these elements, in the same method. Most of those were relaxed by a learned potential and then loosely by DFT, which in a few left the potential's cell as it was.", "In our tests the cohesive energies of 22 transition metals missed by 0.4 eV per atom on average, and a compound carries its elements' errors in proportion.", "The states at the Fermi level are averaged over about 0.1 eV.", "A label such as Ni1 counts that element's sites, in the structure's order.", "The formation energy is relative to ferromagnetic fcc Ni, fcc Cu and grey Sn.", "Our list of phases has no other structure of this formula, so none was compared.", "r²SCAN puts grey tin, the reference for Sn, about 0.1 eV per atom too far below white tin, the metal (against the real difference in Mehl et al., arXiv:2010.07168). So a metal's formation energy can be about 0.1 eV too high for each Sn atom, as our fit to measured intermetallics also finds, with a wide scatter. That changes its energy above the hull only where elemental Sn is a competing phase."], "values": {"formation_energy_eV_per_atom": -0.012, "energy_above_hull_meV_per_atom": 78, "cohesive_energy_eV_per_atom": 4.31, "band_gap_eV": 0.0, "states_at_fermi_level_per_eV_per_atom": 0.71, "unenhanced_sommerfeld_coefficient_mJ_per_K2_per_mol_of_atoms": 1.68, "density_g_per_cm3": 9.59, "volume_Å3_per_atom": 12.04, "magnetic_order": "none", "formation_energy_with_spin_orbit_eV_per_atom": -0.012, "band_gap_with_spin_orbit_eV": 0.0, "states_at_fermi_level_with_spin_orbit_per_eV_per_atom": 0.71, "dimensions_of_bonding": 3, "is_polar": false, "nearest_neighbours_Å": {"Ni–Ni": 2.47, "Ni–Cu": 2.51, "Ni–Sn": 2.57}, "neighbours": {"Ni1": "7 Ni at 2.47 to 2.74 Å, 3 Cu (1 at 2.51 and 2 at 2.56 Å) and 2 Sn at 2.62 Å [cuboctahedron]", "Ni2": "7 Ni at 2.49 to 2.74 Å, 2 Cu at 2.53 Å and 3 Sn (1 at 2.57 and 2 at 2.59 Å) [cuboctahedron]", "Cu": "10 Ni (2 at 2.51, 4 at 2.53 and 4 at 2.56 Å) and 2 Sn at 2.62 Å [cuboctahedron]", "Sn": "10 Ni (2 at 2.57, 4 at 2.59 and 4 at 2.62 Å) and 2 Cu at 2.62 Å [cuboctahedron]"}, "shortest_distances_of_other_pairs_Å": {"Cu–Cu": 3.6, "Sn–Sn": 3.6}, "lowest_mixture_of_other_formulas": [{"formula": "Ni3Sn2", "space_group": "Pnma", "share_of_atoms": 0.417, "formation_energy_eV_per_atom": -0.215, "structure_is_from": "the Materials Project"}, {"formula": "Ni", "share_of_atoms": 0.417}, {"formula": "Cu", "share_of_atoms": 0.167}], "energy_above_that_mixture_meV_per_atom": 78}, "structure": {"cell": {"a": 8.094, "b": 3.597, "c": 5.231, "beta": 108.43}, "sites": [["Ni", "4i", 0.327, 0, 0.1527], ["Ni", "4i", 0.3351, 0, 0.6811], ["Cu", "2a", 0, 0, 0], ["Sn", "2c", 0, 0, 0.5]], "relaxed_in": "r²SCAN", "before_relaxation": {"source": "a calculated one from the Alexandria database", "space_group": "C2/m", "cell": {"a": 8.193, "b": 3.637, "c": 5.296, "beta": 108.3}, "sites": [["Ni", "4i", 0.3273, 0, 0.1532], ["Ni", "4i", 0.3349, 0, 0.6804], ["Cu", "2a", 0, 0, 0], ["Sn", "2c", 0, 0, 0.5]]}}, "notes_on_the_results": {"notes": ["No lower state came from starting with parallel or opposed spins. The first, coarse run had moments, which died in the relaxation."]}, "run_times": {"relaxation_and_ground_state": ["The learned potential PET-OMat, first guess at the structure, which DFT may not use (6 atoms): 9 s on 4 vCPUs (AMD EPYC).", "r²SCAN single point, 7 runs (6 atoms): from 14 s (480 k-points, light settings) to 41 s (480 k-points, spin-polarised, light settings) on 4 vCPUs (Intel Xeon), summing to 3.1 min.", "r²SCAN single point, 4 runs (12 atoms, 240 k-points, spin-polarised, light settings): 14 to 30 s each on 16 vCPUs, summing to 81 s.", "r²SCAN relaxation, 2 runs (6 atoms, 480 k-points, spin-polarised): 15 s (6 steps) and 20 s (5 steps) on 16 vCPUs (Intel Xeon).", "r²SCAN single point with band energies (6 atoms, 648 k-points, bands at 873 k-points): 16 s on 16 vCPUs (Intel Xeon).", "r²SCAN single point with density of states (6 atoms, 288 k-points, 2,304-point k-mesh for the density of states): 10 s on 16 vCPUs (Intel Xeon).", "r²SCAN+SOC single point with density of states (6 atoms, 288 k-points, 2,304-point k-mesh for the density of states): 23 s on 16 vCPUs (Intel Xeon).", "Together these used 57 vCPU-minutes."]}}